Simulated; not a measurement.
{"formula": "La3Al2CrO9", "space_group": "P-3m1", "property": "magnetocrystalline anisotropy and orbital moments", "method": {"name": "r²SCAN with spin–orbit coupling, in the projected form, by second variation", "program": "dft", "known_error": "On insulators with first-row d³ or high-spin d⁵ ions in our tests, it missed the measured anisotropy by up to 0.35 meV per magnetic atom. On eight of those in the DFT code, second variation missed by up to 0.13 meV, which was half of that crystal's measured value, and gave the wrong sign for one with a tiny anisotropy. r²SCAN has no unique form for spins that can tilt. On 60 random magnets with small cells, in the DFT code but with older PAW data and coarser k-meshes, the spin–orbit part in its multicollinear form, which we trust less, differed from the projected form's by a median of 21%, and had the other sign for 6. In the projected form, second variation came within 10% of self-consistent runs for 56 of the 58 of those that had both."}, "notes": ["These values belong to the calculated collinear order, which may well not be the real one, and another order would have others.", "Spin–orbit coupling is added to the collinear state by second variation. In r²SCAN the spin moments within atomic spheres are Cr ±2.31 μB. This calculation leaves out the U, so its moments and gap differ from the ground state's. Without spin–orbit coupling, and on a rough k-mesh, the gap is about 2.5 eV.", "The anisotropy is for 0 K, and includes the dipolar energy. We haven't tested the orbital moments against measurements.", "The remaining notes are on the crystal's structure and ground state.", "In our tests on oxides, the gap in r²SCAN with a U missed measured ones by 0.5 eV on average, and was about as often too wide as too narrow.", "r²SCAN+U can choose the wrong magnetic order, or give one to a crystal that really has none."], "caution": "Some of these results are doubtful; see the notes after them.", "structure": {"cell": {"a": 5.396, "c": 6.615}, "sites": [["La", "1a", 0, 0, 0], ["La", "2d", "1/3", "2/3", 0.3344], ["Al", "2d", "1/3", "2/3", 0.8379], ["Cr", "1b", 0, 0, 0.5], ["O", "3e", 0.5, 0, 0], ["O", "6i", 0.1699, 0.8301, 0.6714]], "relaxed_in": "r²SCAN+U (U = 1 eV on Cr)", "starting_structure": "a calculated one from the Alexandria database"}, "values": {"anisotropy_constant_MJ_per_m3": 0.011, "anisotropy_energy_meV_per_magnetic_atom": 0.011, "easy_axis": "a", "hard_axis": "[0.50 1 −0.08]", "direction_is_clear_of_the_known_error": false, "orbital_moments_μB": {"spins along a": {"Cr": -0.021}, "spins along [0.08 0.17 1]": {"Cr": -0.021}}}, "ground_state": {"method": "r²SCAN+U", "program": "dft", "energy_above_hull_meV_per_atom": 16, "magnetic_order": "antiferromagnetic"}, "notes_on_the_results": {"notes": ["In the calculated order, spins are opposed in 2/3 of the Cr–Cr pairs at 5.40 Å and in all at 6.61 Å. The real crystal's pattern can be another.", "The easiest direction comes out as a. Spins along [0.08 0.17 1] cost 0.0111 meV per magnetic atom more, and along [0.50 1 −0.08], the hardest, 0.0124. The barrier between the first two is K = 0.0107 MJ/m³. K is less than semilocal functionals usually miss by in an insulator, so which direction is easier isn't settled. The order has less symmetry than the crystal, and this is for the domain whose spins are reversed by the shortest step along [110] and kept by that along a.", "In meV per magnetic atom, the energy along [0.08 0.17 1] less that along a is made of +0.0055 from spin–orbit coupling in second variation and +0.0056 from the dipolar fields between the atoms (without a sample's shape). Half the change in each element's spin–orbit energy is La −0.0002, Al +0.0000, Cr +0.0056, O +0.0002. That splits what two elements cause together equally between them, and would add up to the first part if second order were exact.", "Orbital moments are means over a site's atoms, projected on orthogonalised (Löwdin) atomic orbitals, in second variation, and positive where parallel to the atom's spin.", "The dipolar part is summed over the spin density of the run without spin–orbit coupling. It leaves out each atom's field on itself, taking an atom to be all the points that lie nearest to it. With touching spheres as the atoms, it would be +0.0061 meV per magnetic atom, in place of +0.0056.", "In its projected form, r²SCAN sees the spin density only along the direction that is being tested, so a tilt of the spins away from that direction has no exchange field.", "The finest k-mesh has 288 points, with a smearing of 0.05 eV. The directions are compared by their free energies at that smearing. The PAW data and the cutoff, of 594 eV, are the defaults of the DFT code."]}, "run_times": {"this_property": ["r²SCAN single point (30 atoms, 36 k-points, spin-polarised): 37 s on 4 vCPUs (Intel Xeon).", "NumPy and SciPy, dipolar sum over the spin density: 27 s on 4 vCPUs (Intel Xeon).", "r²SCAN single point with force-theorem magnetic anisotropy, continued from the converged state, 2 runs (30 atoms, 36 k-points, spin-polarised): 2.2 min and 7.9 min (288-point k-mesh for the non-self-consistent bands) on 4 vCPUs (Intel Xeon).", "Together these used 45 vCPU-minutes."]}}